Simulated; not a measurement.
{"formula": "La2Cu3In5", "space_group": "Ibam", "property": "plasma frequency and Fermi velocity", "method": {"name": "r²SCAN", "program": "The DFT code and BoltzTraP2 26.3.1", "known_error": "In our tests on 28 metals, its plasma frequencies missed the measured ones by 13% in the median and were mostly too high, most of all in the magnets Fe and FeSn, at 1.7 and 2.6 times the measured."}, "notes": ["BoltzTraP2 interpolated the bands from 4508 irreducible k-points. The sums over the Fermi surface are at 300 K, without spin–orbit coupling. The plasma frequency is Drude's, unscreened. All electrons are taken to have one mean free path λ, which isn't calculated. Correlations that make electrons heavier are left out."], "values": {"plasma_frequency_eV": 4.07, "rms_fermi_velocity_1e5_m_per_s": 5.8, "resistivity_times_mean_free_path_1e-16_ohm_m2": 18.5, "lowest_plasma_frequency_eV": 4.0, "highest_plasma_frequency_eV": 4.11, "resistivity_times_mean_free_path_along_best_axis_1e-16_ohm_m2": 17.8, "resistivity_times_mean_free_path_along_worst_axis_1e-16_ohm_m2": 19.4}, "structure": {"cell": {"a": 11.037, "b": 12.828, "c": 6.414}, "sites": [["La", "8j", 0.2492, 0.369, 0], ["Cu", "4a", 0, 0, 0.25], ["Cu", "8j", 0.1273, 0.6252, 0], ["In", "4b", 0.5, 0, 0.25], ["In", "8g", 0, 0.2523, 0.25], ["In", "8j", 0.143, 0.1066, 0]], "relaxed_in": "r²SCAN", "starting_structure": "a calculated one from the Alexandria database"}, "ground_state": {"method": "r²SCAN", "program": "dft", "energy_above_hull_meV_per_atom": 13, "magnetic_order": "none"}, "notes_on_the_results": {"notes": ["The plasma frequency is 4.11 eV along a, 4.09 along c and 4.00 along b, with a root mean square of 4.07. On their own k-mesh, these sums have 0.43 states per eV and atom at the Fermi level.", "The resistivity times λ is 17.8 × 10⁻¹⁶ Ω m² along a, 18.4 along c and 19.4 along b, with a harmonic mean of 18.5."]}, "run_times": {"this_property": ["r²SCAN single point with band energies, 17 runs (20 atoms, 96 k-points): from 23 s (bands at 98 k-points) to 3.0 min (bands at 751 k-points) on 16 vCPUs, summing to 29 min.", "BoltzTraP2, band interpolation and Boltzmann transport, 5 runs (20 atoms, 10 bands): from 3 s (38 irreducible k-points) to 13 s (1,408 irreducible k-points) on 4 vCPUs (AMD EPYC), summing to 29 s.", "BoltzTraP2, band interpolation and Boltzmann transport (20 atoms, 10 bands, 4,508 irreducible k-points): 78 s on 32 vCPUs (AMD EPYC).", "Together these used 8.5 vCPU-hours."]}}